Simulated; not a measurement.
{"formula": "InGaUCl6", "space_group": "P-31c", "property": "band gap", "method": {"name": "HSE06, without phonons or spin–orbit coupling", "program": "dft", "known_error": "We have no test on such magnets, and in our tests on four magnetic dioxides of actinides HSE06 missed the measured gap by 0.3 eV on average."}, "notes": ["The least direct gap is taken within one spin.", "Spin–orbit coupling, which is left out, splits the 5f bands of uranium, and may change this gap markedly.", "The remaining notes are on the crystal's structure and ground state.", "The ground state's moments on uranium are the spins alone, without the orbital moments that spin–orbit coupling brings. The real moments on uranium, and their order, may be quite different, or they may vanish.", "r²SCAN+U can choose the wrong magnetic order, or give one to a crystal that really has none."], "caution": "Some of these results are doubtful; see the notes after them.", "structure": {"cell": {"a": 7.45, "c": 12.699}, "sites": [["In", "2b", 0, 0, 0], ["Ga", "2c", "1/3", "2/3", 0.25], ["U", "2d", "2/3", "1/3", 0.25], ["Cl", "12i", 0.0358, 0.3825, 0.6312]], "relaxed_in": "r²SCAN+U (U = 1 eV on uranium)", "starting_structure": "a calculated one from the Alexandria database"}, "values": {"band_gap_eV": 2.45, "gap_type": "indirect", "valence_top_at": "Γ", "conduction_bottom_at": "M", "least_direct_gap_eV": 2.51, "least_direct_gap_at": "Γ", "band_gap_with_spin_orbit_eV": null, "sizes_of_the_largest_moments_within_atomic_spheres_μB": {"U": 1.88}}, "ground_state": {"method": "r²SCAN+U", "program": "dft", "energy_above_hull_meV_per_atom": 122, "band_gap_eV": 1.29, "band_gap_with_spin_orbit_eV": 1.08, "magnetic_order": "ferromagnetic", "kind_of_order_is_decided_in_this_method": false}, "notes_on_the_results": {"notes": ["Both edges belong to the majority spin.", "HSE06's state is the lower of two that were found with the d or f orbitals filled differently, by 90 meV per atom.", "HSE06 with spin–orbit coupling isn't set up here for magnets. The change that the coupling makes in r²SCAN+U would leave a gap of 2.25 eV, but what it does to this partly filled shell there needn't hold in HSE06.", "The remaining notes are on the crystal's structure and ground state.", "The magnetic order is undecided, since the lowest states are too close to rank with confidence. The spins lie 7.5 Å or more apart and hardly couple, so they would be paramagnetic at all but the lowest temperatures.", "The gap depends on the order: in r²SCAN+U and on the same k-points, another state, with opposed spins and no net moment, has a gap that is 0.17 eV wider."]}, "run_times": {"this_property": ["HSE06 single point with band energies (18 atoms, 18 k-points, bands at 2 k-points, spin-polarised): 10 min on 16 vCPUs (Intel Xeon).", "HSE06 single point with band energies (18 atoms, 18 k-points, bands at 2 k-points, spin-polarised): 1.8 min on 32 vCPUs (AMD EPYC).", "PBEsol+U single point, 2 runs (18 atoms, 2×2×2 k-mesh, spin-polarised): 21 to 26 s each on 4 vCPUs (Intel Xeon).", "PBEsol+U search for the lowest filling of the orbitals (18 atoms, 2×2×2 k-mesh, spin-polarised, light settings): 98 s on 4 vCPUs (Intel Xeon).", "Together these used 3.9 vCPU-hours."]}}